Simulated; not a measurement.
{"formula": "CdZn4Te4Se", "space_group": "Imm2", "property": "surface energy and band edges", "of": {"face": "(1 5 2)", "terminations": ["CdSe, with Zn4Te4 at 0.15 Å beneath it as cut", "Zn4Te4, with CdSe at 0.15 Å beneath it as cut"]}, "method": {"name": "r²SCAN+rVV10 on a slab, with HSE06 for the band edges that are marked so", "program": "dft", "known_error": "In our tests on ten faces, ionisation energies were on average 0.4 eV off in HSE06 and 0.8 in r²SCAN, and up to 1.1 and 1.7 too low (MgO), and seven faces' affinities 0.3 and 0.4 eV off on average, and up to 0.9 and 1.2; the surface energy is untested."}, "notes": ["Those differ slightly, which adds to the error of any difference between the runs, and can by itself fail a check.", "The cut breaks 5.4 Zn–Te (2.63 to 2.65 Å), 0.8 Cd–Se (2.65 Å), 0.8 Cd–Te (2.81 Å) and 0.8 Zn–Se (2.45 Å) bonds per nm², for the two new faces together.", "The slab's two sides differ, so its energy and stress are their means, and any pair of numbers is in the order of the terminations.", "The slab is bare and stoichiometric. A learned potential (PET-OMat) chose its cut and starting positions, from which r²SCAN+rVV10 relaxed it, with its middle held. A reconstruction may have been missed.", "The remaining notes are on the crystal's structure and ground state.", "The gap in r²SCAN+rVV10 is typically 20 to 30% too narrow, by our tests.", "With spin–orbit coupling a gap in r²SCAN+rVV10 is usually too narrow, so it needn't be nearer the real one than the gap without."], "values": {"mean_surface_energy_J_per_m2": 0.45, "ionisation_energy_eV": [5.44, 5.43], "electron_affinity_eV": [3.89, 3.88], "ionisation_energy_hse06_eV": [5.7, 5.69], "electron_affinity_hse06_eV": [3.67, 3.66], "mean_tensile_surface_stress_averaged_over_directions_N_per_m": 0.3, "outer_atoms_move_out_from_slab_middle_A": [{"Se": 0.12, "Cd": -0.56}, {"Zn": -0.54, "Te": 0.21}]}, "structure": {"cell": {"a": 4.304, "b": 21.417, "c": 6.097}, "sites": [["Cd", "2a", 0, 0, 0], ["Zn", "4d", 0, 0.2029, 0.0334], ["Zn", "4d", 0, 0.4032, 0.0313], ["Te", "4d", 0, 0.1029, 0.2845], ["Te", "4d", 0, 0.3027, 0.2844], ["Se", "2b", 0, 0.5, 0.2459]], "relaxed_in": "r²SCAN+rVV10", "starting_structure": "a calculated one, made by putting other elements into a structure from the Materials Project or the Crystallography Open Database and relaxing it with the learned potential PET-OMat", "slab": {"atoms": 80, "thickness_A": 17.2, "surface_cell": {"a": 10.55, "b": 12.87, "gamma": 74.2}}}, "ground_state": {"method": "r²SCAN+rVV10", "program": "dft", "energy_above_hull_meV_per_atom": 13, "magnetic_order": "none"}, "notes_on_the_results": {"notes": ["The values leave out spin–orbit coupling, which takes the crystal's gap from 1.56 to 1.33 eV, and can move both band edges."]}, "run_times": {"this_property": ["The learned potential PET-OMat, first guess at the structure, which DFT may not use (10 atoms): 11 s on 4 vCPUs (AMD EPYC).", "The learned potential PET-OMat, screening and relaxations of candidate slabs, 3 runs (at most 128 atoms): from 43 s (1 face) to 3.4 min (14 faces) on 16 vCPUs (AMD EPYC), summing to 5.5 min.", "r²SCAN+rVV10 single point, 13 runs: from 11 s (10 atoms, 48 k-points) to 1.8 min (50 atoms, 4 k-points, cell with vacuum) on 4 vCPUs, summing to 8.4 min.", "r²SCAN+rVV10 single point, 4 runs (cell with vacuum): from 22 s (50 atoms, 2 k-points) to 74 s (80 atoms, 4 k-points) on 16 vCPUs (AMD EPYC), summing to 3.6 min.", "r²SCAN+rVV10 relaxation in a fixed cell, 3 runs (cell with vacuum): from 22 s (10 atoms, 12 k-points, 5 steps) to 2.4 min (50 atoms, 3 k-points, 4 steps) on 4 vCPUs, summing to 3.1 min.", "r²SCAN+rVV10 relaxation in a fixed cell, 5 runs (cell with vacuum): from 12 s (20 atoms, 12 k-points, 4 steps) to 1.8 min (80 atoms, 4 k-points, 5 steps) on 16 vCPUs (AMD EPYC), summing to 4.5 min.", "r²SCAN+rVV10 single point with band energies, 4 runs (cell with vacuum): from 36 s (20 atoms, 20 k-points, bands at 26 k-points) to 4.0 min (80 atoms, 4 k-points, bands at 14 k-points) on 16 vCPUs (AMD EPYC), summing to 8.5 min.", "r²SCAN+rVV10 single point with band energies, 2 runs (10 atoms, bands at 1 k-point): 7 s (25 k-points) and 18 s (48 k-points) on 4 vCPUs (AMD EPYC).", "HSE06 single point (10 atoms, 48 k-points): 24 s on 16 vCPUs (Intel Xeon).", "HSE06 single point, 4 runs (cell with vacuum): from 48 s (10 atoms, 6 k-points) to 31 min (50 atoms, 2 k-points) on 16 vCPUs (AMD EPYC), summing to 51 min.", "Together these used 20 vCPU-hours.", "These runs were for 4 cuts of its faces together."]}}